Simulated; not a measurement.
{"material": "amorphous SiO₂/largely crystalline HfO₂ with an oxide layer of 50% Ba and 50% Li", "family": "dipole layers between amorphous silica and largely crystalline hafnia", "design": {"dopant": "Li", "codopant": "Ba", "share": 50}, "added_cations_1e14_per_cm2": {"Ba": 3.63, "Li": 3.63}, "method": "Learned potentials made this structure. NEP89 quenched the two films, and PET-MAD relaxed them, and then, with every mass set to 25 u, melted the middle of the stack at 5000 K, held it at 3200 K for 4.5 ps, cooled it to 1400 K in 9 ps and then to 100 K, and relaxed it. r²SCAN at 500 eV (PAW, Γ point, dipole correction) then relaxed it for up to 12 steps, towards 0.12 eV/Å. Atoms tagged 0 stayed where the potentials put them, and those tagged 2 moved as one body. The undoped stacks' and crystalline oxides' values were calculated beforehand in the DFT code, with the same PAW files. A threshold shift is the vacuum step of a blank, which is the same stack with a layer of HfO₂, less this stack's.", "check_against_measurements": "This method missed its check: for six elements, differences between mean shifts were 0.32 V off, where 0.25 was allowed and predicting no change gives 0.44. That supports a large change's direction, and not its size. The other quantities are unchecked. No measured shift was compared for Ba. No measured shift was compared for Li.", "limits": "There is no silicon channel, gate metal or fixed charge, and the layer was put at the interface by hand. The potentials have no explicit long-range electrostatics. PET-MAD's energies favour large dipoles more than r²SCAN's do, so it probably exaggerates differences between layers. The slab's free faces can set its gap. The melt's height is fixed by an assumed volume for each oxide, which the added thickness mostly repeats.", "note": "This is one small glass. Its step scatters from glass to glass by 0.6 to 1.2 V, depending on the layer, so only the mean of many is a prediction. A state's shares are as the DFT code divides it among the atoms, and another division would give other shares.", "zero_of_the_shifts": "The blank only adds HfO₂ to HfO₂, which should shift nothing, yet its vacuum step lies 0.26 ± 0.05 V from that of the stack with no layer, for an unknown cause. So the zero of these shifts is unsure by about that much, and those from the blank were mostly more negative than the measured ones.", "threshold_shift_of_all_cells_V": {"mean": -1.158, "standard_error": 0.077, "cells": 126, "mean_from_the_stack_with_no_layer": -0.893}, "r2SCAN": {"vacuum_step_hafnia_less_silica_eV": -0.47, "slab_gap_eV": 4.08, "highest_filled_state_shares": {"Si": 0.01, "O": 0.93, "Hf": 0.04, "Li": 0.02, "Ba": 0.01}, "lowest_empty_state_shares": {"Si": 0.0, "O": 0.41, "Hf": 0.59, "Li": 0.0, "Ba": 0.0}, "threshold_shift_V": -1.308, "largest_force_left_eV_per_angstrom": 0.109, "dopants": {"Ba": {"effective_coordination_number": 4.69, "oxygen_bond_angstrom": 2.653, "share_of_its_oxygens_on_Si": 0.5, "share_of_its_oxygens_on_Hf": 0.61}, "Li": {"effective_coordination_number": 3.48, "oxygen_bond_angstrom": 1.974, "share_of_its_oxygens_on_Si": 0.5, "share_of_its_oxygens_on_Hf": 0.62}}, "Si_O_Si_bridges": 42, "oxygens_on_one_Si": 12, "O_O_bonds": 0}, "structure_from_the_learned_potentials": {"cell_angstrom": [10.5, 10.5, 28.0], "elements": "Si O O Si O O O O O O O O O O Si O O O O Si O Si O Si O O O Si O O Si O Si Si O O O O O Si O O Si Si Si Si Si O O O O O O Si Si O O O Si Si Si Si O O O O O O Si Si O O O O O Hf O O Hf Hf O O O Hf Hf O Hf O Hf O O Hf O O O O O O O O O O Hf Hf O Hf O Hf Hf Hf O O Hf O O O O O O O O Hf O O O O O O Hf O O Hf O Hf Hf O Hf O Hf Hf Hf O O O Li Ba O O O Ba O Li Ba Li Li O O Ba", "tags": "01100000110010110111111101010010011001101110101111100110110000110000011012222112121222122211122222122121112111112111221112112121122211112221212211111111111111", "positions_angstrom": [[5.218, 5.362, 7.8], [0.932, 6.418, 11.957], [8.265, 3.827, 9.058], [4.324, 3.213, 5.911], [1.137, 1.319, 5.727], [6.629, 0.207, 5.929], [0.399, 10.289, 7.881], [4.559, 6.758, 7.241], [2.703, 3.178, 10.196], [9.029, 2.099, 14.14], [2.836, 3.386, 5.269], [2.194, 7.564, 6.457], [0.635, 8.001, 9.804], [7.838, 1.337, 8.047], [1.981, 2.208, 9.102], [7.902, 6.492, 9.213], [4.456, 1.588, 6.04], [9.399, 9.827, 9.7], [4.331, 7.313, 11.123], [10.049, 0.719, 10.546], [5.2, 5.424, 9.385], [3.982, 10.204, 9.081], [2.91, 0.882, 9.003], [6.17, 2.012, 11.67], [0.028, 6.51, 5.309], [0.575, 1.679, 9.71], [10.154, 7.907, 7.462], [10.499, 6.807, 10.727], [5.563, 3.87, 5.035], [4.366, 4.037, 7.334], [8.152, 3.408, 13.787], [4.326, 9.26, 6.088], [7.028, 4.199, 5.737], [8.937, 5.261, 8.832], [9.034, 7.273, 11.395], [3.38, 8.829, 8.453], [7.637, 2.713, 5.945], [4.498, 9.872, 10.571], [4.577, 2.251, 11.99], [1.472, 2.885, 6.006], [2.369, 3.256, 12.934], [6.72, 8.45, 10.77], [5.19, 8.716, 11.505], [0.607, 7.782, 6.139], [3.355, 3.337, 11.706], [0.201, 0.11, 6.26], [7.567, 7.036, 10.724], [6.576, 5.985, 11.468], [8.681, 1.615, 10.476], [6.95, 3.052, 12.694], [5.167, 8.814, 13.073], [1.792, 2.91, 7.597], [9.182, 0.542, 5.948], [5.028, 5.842, 10.931], [7.785, 2.334, 9.347], [9.522, 5.233, 7.358], [6.337, 2.415, 10.071], [4.118, 4.808, 11.727], [10.381, 8.952, 8.694], [7.81, 1.194, 6.445], [5.103, 0.162, 6.481], [3.623, 8.076, 7.028], [10.193, 5.496, 9.828], [6.649, 0.521, 11.93], [5.194, 0.178, 8.089], [0.514, 9.245, 5.424], [6.644, 5.122, 7.032], [0.252, 3.848, 5.532], [9.777, 5.136, 5.771], [3.579, 0.247, 18.242], [7.344, 3.691, 15.188], [8.309, 4.967, 5.049], [0.262, 3.966, 19.375], [5.445, 8.474, 21.14], [5.446, 5.755, 20.956], [1.948, 7.01, 22.538], [1.947, 5.756, 20.956], [9.101, 4.646, 13.322], [8.983, 7.415, 18.739], [5.443, 1.754, 22.529], [0.221, 9.041, 19.346], [3.693, 0.461, 22.894], [8.775, 0.656, 17.629], [7.194, 9.592, 21.426], [0.195, 4.347, 21.443], [1.942, 3.229, 21.147], [0.083, 4.724, 17.457], [7.191, 2.901, 22.963], [8.942, 1.754, 22.532], [8.944, 3.232, 21.151], [0.526, 5.09, 15.466], [0.024, 5.972, 13.799], [3.585, 4.003, 19.396], [7.194, 8.156, 22.96], [1.938, 0.506, 20.943], [8.949, 5.76, 20.962], [8.941, 0.507, 20.943], [1.947, 8.476, 21.139], [3.632, 9.422, 19.224], [0.192, 2.901, 22.965], [5.443, 0.503, 20.942], [8.996, 3.37, 17.335], [3.694, 4.344, 21.436], [1.894, 2.577, 18.976], [0.41, 6.485, 18.619], [5.603, 7.65, 19.031], [3.696, 8.158, 22.958], [2.025, 7.622, 19.03], [7.174, 4.887, 16.908], [0.57, 8.322, 15.635], [7.294, 9.072, 19.289], [3.788, 6.844, 18.718], [5.446, 7.008, 22.538], [1.6, 3.34, 17.204], [6.561, 6.292, 15.797], [9.387, 8.552, 17.141], [7.191, 0.46, 22.899], [3.698, 5.713, 22.911], [7.216, 3.871, 19.34], [5.785, 8.545, 17.3], [8.954, 5.985, 17.178], [3.696, 9.592, 21.422], [7.114, 6.47, 18.69], [9.519, 7.503, 14.52], [7.196, 5.713, 22.916], [1.811, 8.384, 17.2], [8.946, 8.479, 21.148], [0.115, 1.482, 19.056], [8.683, 2.266, 18.998], [5.445, 3.228, 21.144], [0.203, 5.714, 22.919], [1.941, 1.754, 22.53], [6.724, 1.479, 18.708], [5.328, 3.025, 18.947], [6.766, 10.335, 17.483], [6.998, 0.456, 15.641], [0.196, 9.594, 21.424], [0.19, 0.459, 22.899], [8.948, 7.011, 22.544], [0.11, 10.342, 17.798], [7.194, 4.346, 21.441], [10.426, 0.272, 11.995], [3.692, 2.902, 22.96], [0.2, 8.157, 22.958], [2.5, 7.29, 12.472], [8.407, 10.094, 13.544], [2.069, 0.614, 17.744], [1.737, 7.428, 14.301], [5.472, 3.76, 17.146], [5.184, 2.131, 15.032], [0.348, 10.252, 15.646], [7.433, 10.219, 10.321], [4.512, 7.667, 15.299], [8.204, 7.234, 15.86], [8.354, 1.88, 15.968], [4.69, 0.365, 17.08], [3.808, 1.596, 19.129], [0.976, 2.241, 14.669]]}, "structure_after_r2SCAN": {"cell_angstrom": [10.5, 10.5, 28.0], "elements": "Si O O Si O O O O O O O O O O Si O O O O Si O Si O Si O O O Si O O Si O Si Si O O O O O Si O O Si Si Si Si Si O O O O O O Si Si O O O Si Si Si Si O O O O O O Si Si O O O O O Hf O O Hf Hf O O O Hf Hf O Hf O Hf O O Hf O O O O O O O O O O Hf Hf O Hf O Hf Hf Hf O O Hf O O O O O O O O Hf O O O O O O Hf O O Hf O Hf Hf O Hf O Hf Hf Hf O O O Li Ba O O O Ba O Li Ba Li Li O O Ba", "tags": "01100000110010110111111101010010011001101110101111100110110000110000011012222112121222122211122222122121112111112111221112112121122211112221212211111111111111", "positions_angstrom": [[5.218, 5.362, 7.8], [1.011, 6.343, 11.845], [8.261, 3.826, 9.051], [4.324, 3.213, 5.911], [1.137, 1.319, 5.727], [6.629, 0.207, 5.929], [0.399, 10.289, 7.881], [4.559, 6.758, 7.241], [2.696, 3.201, 10.159], [8.996, 2.09, 13.974], [2.836, 3.386, 5.269], [2.194, 7.564, 6.457], [0.662, 8.006, 9.777], [7.838, 1.337, 8.047], [1.984, 2.205, 9.092], [7.926, 6.493, 9.206], [4.456, 1.588, 6.04], [9.39, 9.826, 9.685], [4.386, 7.273, 11.126], [10.052, 0.73, 10.525], [5.244, 5.422, 9.377], [3.986, 10.198, 9.083], [2.909, 0.875, 9.016], [6.132, 1.943, 11.56], [0.028, 6.51, 5.309], [0.565, 1.692, 9.675], [10.154, 7.907, 7.462], [10.552, 6.776, 10.661], [5.563, 3.87, 5.035], [4.366, 4.037, 7.334], [8.117, 3.39, 13.614], [4.326, 9.26, 6.088], [7.028, 4.199, 5.737], [8.939, 5.251, 8.826], [9.097, 7.227, 11.368], [3.38, 8.829, 8.453], [7.637, 2.713, 5.945], [4.499, 9.821, 10.555], [4.539, 2.15, 11.867], [1.472, 2.885, 6.006], [2.437, 3.245, 12.908], [6.757, 8.416, 10.785], [5.217, 8.697, 11.509], [0.607, 7.782, 6.139], [3.381, 3.308, 11.653], [0.201, 0.11, 6.26], [7.61, 7.011, 10.73], [6.634, 5.949, 11.472], [8.685, 1.626, 10.464], [6.898, 2.999, 12.557], [5.154, 8.81, 13.071], [1.792, 2.91, 7.597], [9.182, 0.542, 5.948], [5.088, 5.811, 10.931], [7.786, 2.334, 9.335], [9.522, 5.233, 7.358], [6.312, 2.396, 9.984], [4.211, 4.736, 11.698], [10.381, 8.952, 8.694], [7.81, 1.194, 6.445], [5.103, 0.162, 6.481], [3.623, 8.076, 7.028], [10.228, 5.469, 9.772], [6.623, 0.455, 11.788], [5.194, 0.178, 8.089], [0.514, 9.245, 5.424], [6.644, 5.122, 7.032], [0.252, 3.848, 5.532], [9.777, 5.136, 5.771], [3.484, 0.267, 17.996], [7.302, 3.705, 14.995], [8.309, 4.967, 5.049], [0.169, 3.975, 19.148], [5.358, 8.509, 20.899], [5.359, 5.79, 20.714], [1.861, 7.044, 22.296], [1.86, 5.791, 20.714], [9.056, 4.617, 13.105], [8.903, 7.421, 18.534], [5.356, 1.789, 22.288], [0.128, 9.048, 19.125], [3.606, 0.496, 22.652], [8.688, 0.661, 17.421], [7.107, 9.627, 21.185], [0.108, 4.382, 21.202], [1.855, 3.264, 20.906], [-0.003, 4.729, 17.242], [7.104, 2.936, 22.722], [8.854, 1.789, 22.29], [8.857, 3.267, 20.909], [0.476, 5.104, 15.267], [-0.048, 5.963, 13.621], [3.499, 4.02, 19.163], [7.107, 8.191, 22.718], [1.851, 0.54, 20.701], [8.862, 5.795, 20.721], [8.854, 0.542, 20.702], [1.86, 8.511, 20.898], [3.53, 9.454, 18.989], [0.105, 2.936, 22.724], [5.356, 0.538, 20.7], [8.934, 3.362, 17.11], [3.607, 4.379, 21.195], [1.811, 2.59, 18.756], [0.345, 6.497, 18.386], [5.533, 7.685, 18.801], [3.609, 8.192, 22.717], [1.94, 7.636, 18.817], [7.1, 4.869, 16.719], [0.449, 8.322, 15.449], [7.197, 9.106, 19.069], [3.71, 6.9, 18.424], [5.358, 7.043, 22.297], [1.52, 3.35, 16.988], [6.447, 6.261, 15.624], [9.271, 8.564, 16.938], [7.104, 0.494, 22.657], [3.611, 5.747, 22.669], [7.137, 3.895, 19.092], [5.734, 8.557, 17.06], [8.87, 5.989, 16.971], [3.608, 9.627, 21.181], [7.036, 6.498, 18.487], [9.417, 7.471, 14.34], [7.108, 5.748, 22.675], [1.696, 8.422, 16.999], [8.858, 8.514, 20.907], [0.033, 1.485, 18.834], [8.606, 2.275, 18.774], [5.358, 3.263, 20.903], [0.116, 5.748, 22.678], [1.854, 1.789, 22.289], [6.633, 1.497, 18.479], [5.244, 3.033, 18.732], [6.682, 10.361, 17.246], [6.926, 0.519, 15.425], [0.109, 9.629, 21.183], [0.103, 0.494, 22.658], [8.86, 7.046, 22.303], [0.022, 10.349, 17.585], [7.107, 4.381, 21.2], [10.466, 0.269, 11.955], [3.605, 2.937, 22.718], [0.112, 8.192, 22.717], [2.475, 7.36, 12.39], [8.366, 10.062, 13.472], [1.98, 0.636, 17.49], [1.638, 7.464, 14.133], [5.383, 3.759, 16.928], [5.077, 2.192, 14.827], [0.226, 10.248, 15.422], [7.444, 10.176, 10.238], [4.316, 7.535, 15.247], [8.073, 7.226, 15.662], [8.28, 1.915, 15.778], [4.599, 0.364, 16.843], [3.721, 1.608, 18.887], [0.934, 2.188, 14.52]]}, "run_times": ["melt and quench of 2 cells with the learned potential PET-MAD, 64 runs (158 atoms): 1,966 to 4,964 s each on 4 vCPUs (AMD EPYC, Intel Xeon).", "r²SCAN relaxation, 126 runs (158 atoms): 101 to 1,729 s each on 16 vCPUs (AMD EPYC, Intel Xeon).", "HSE06 single point, 4 runs (158 atoms): 410 to 620 s each on 16 vCPUs (AMD EPYC)."]}